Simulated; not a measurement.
{"formula": "CaMg12Zn5", "space_group": "Immm", "property": "Bader charges", "method": {"name": "r²SCAN, with Bader's analysis of an all-electron density by linearised augmented plane waves (LAPW), on the structure that was relaxed by PAW", "program": "The DFT code, after a first analysis in the DFT code", "known_error": "LAPW is used since a first analysis by PAW showed a very flat density between the atoms. There a small change of the density can create, remove or multiply the electrons outside the atoms, and the DFT code warns that even a small error or strain can change an atom's charge by over 1 e. We give no figure for LAPW's own error, and these values are for one functional, one volume and one k-mesh, and for its default basis. A larger basis can still change or remove a faint maximum."}, "notes": ["Sites are numbered by element in the order of the structure's list, and are given only where an element's atoms differ by 0.05 e or more.", "A Bader charge is not an oxidation state: in a salt it's usually smaller, and in an alloy it also counts how the atoms share the space.", "Our own script averages the atoms' charges, and gives any maximum of the density on a bond between two like atoms of a non-metal or metalloid to those atoms.", "Electrons between the atoms, as in an electride, count as an atom's unless the density has a maximum there."], "structure": {"cell": {"a": 8.086, "b": 9.025, "c": 10.491}, "sites": [["Ca", "2a", 0, 0, 0], ["Mg", "8l", 0, 0.3026, 0.1812], ["Mg", "8m", 0.1924, 0, 0.2641], ["Mg", "8n", 0.3174, 0.2307, 0], ["Zn", "2c", 0.5, 0.5, 0], ["Zn", "4f", 0.1607, 0.5, 0], ["Zn", "4j", 0.5, 0, 0.1183]], "relaxed_in": "r²SCAN", "starting_structure": "a calculated one from the Alexandria database"}, "values": {"mean_charges_e": {"Ca": 1.14, "Mg": 0.9, "Zn": -2.38}, "charges_of_unlike_sites_e": {"Mg1": 0.75, "Mg2": 0.77, "Mg3": 1.17, "Zn1": -1.75, "Zn2": -2.56, "Zn3": -2.52}, "mean_basin_volumes_Å3": {"Ca": 16.2, "Mg": 14.3, "Zn": 38.9}}, "ground_state": {"method": "r²SCAN", "program": "dft", "energy_above_hull_meV_per_atom": 78, "magnetic_order": "none"}, "notes_on_the_results": {"notes": ["LAPW finds no maxima of the density that belong to no atom, but a small change of the density could create some.", "A run by PAW on the same build, with a cutoff of 700 eV, has no electrons outside the atoms, and the same charges within 0.01 e."]}, "run_times": {"this_property": ["r²SCAN single point with Bader charges (18 atoms, 6×6×6 k-mesh): 30 s on 16 vCPUs (AMD EPYC).", "r²SCAN all-electron LAPW single point with Bader charges (18 atoms, 6×6×6 k-mesh): 6.2 min on 4 vCPUs (Intel Xeon).", "r²SCAN single point with Bader charges (18 atoms, 6×6×6 k-mesh, 700 eV cutoff): 63 s on 4 vCPUs (Intel Xeon).", "Together these used 37 vCPU-minutes."]}}